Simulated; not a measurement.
{"material": "amorphous Y₀.₉La₀.₁O₁.₅ on GaN", "family": "amorphous insulators on GaN and silicon carbide", "design": {"channel": "GaN", "host": "Y", "guest": "La", "share": 0.1, "nitrogen": 0}, "what": "one periodic stack of amorphous Y₀.₉La₀.₁O₁.₅ and GaN(0001), with two interfaces", "formula": "Ga120La4Y36H18N120O69", "method": "Quenched from the melt with the learned potential PET-MAD, and partly relaxed in r²SCAN with the channel's inner planes held. The barriers use this stack's line-up, HSE06 edges for the channel, and dielectric-dependent PBE0 edges for the vibrating glass. The channel is two mirrored halves, whose backs are capped with hydrogen and face each other across a gap.", "check_against_measurements": {"summary": "Barriers for holes were compared with 18 photoemission values from three groups, mostly of simple oxides on GaN. A change of insulator within one group's values was 0.63 eV off, against 1.03 eV for predicting no change, but among the metal oxides alone it was hardly better than predicting no change. Barriers for electrons failed the same check (1.6 eV off, no better than no change), and oxynitrides, the interface's own dipole and the other properties are unchecked.", "properties": {"barrier for holes": {"bar": "missed, with an error in a change of 0.63 eV, where 0.5 was allowed and predicting no change gives 1.03", "least_change_taken_as_resolved": "0.65 eV"}}, "failed": {"barrier for electrons": "an error in a change of 1.63 eV, against a bar of 0.50 and 1.60 for predicting no change"}}, "known_limit": "Against 12 measured cases on GaN and SiC, ten of this method's conduction edges were within about 0.8 eV, as often high as low. MgO's was about 3 eV too low, and that of an oxide of Al and Ti 1.5 eV too high. So a change in the barrier for electrons between insulators was no better than predicting none.", "caveats": ["By our own rule, a cell is partly crystallised if its cations' strongest Bragg peak is over half a perfect crystal's. Glassy ones have 0.15 to 0.4 of it, and some lie between.", "The hybrid's gaps of these glasses can miss those of real films by about 2 eV either way. Silica's is 9.9 eV against a measured 8.9 (Afanas'ev and Stesmans, 2000), and MgO's barriers on GaN are 2.3 eV for holes and 0.1 for electrons, against a measured 1.2 and 2.8 (Supardan and colleagues, 2019)."], "quench_ps": 13.8, "partly_crystallised": false, "strongest_bragg_peak_of_the_cations": 0.462, "barriers_ev": {"electrons": 1.653, "holes": 0.756}, "r2scan_gap_at_one_k_point_ev": 2.36, "largest_force_left_ev_angstrom": 0.071, "structure_from_learned_potential": {"lattice_angstrom": [[9.567, 5.524, 0.0], [-9.567, 5.524, 0.0], [0.0, 0.0, 46.153]], "sites_fractional": [["Ga", 0.9958, 0.494, 0.6097], ["Ga", 0.1618, 0.8293, 0.6122], ["Ga", 0.9966, 0.0108, 0.6076], ["Ga", 0.1765, 0.3387, 0.6089], ["Ga", 0.3354, 0.6804, 0.6079], ["Ga", 0.32, 0.1515, 0.605], ["Ga", 0.5001, 0.5008, 0.6066], ["Ga", 0.6662, 0.8256, 0.6085], ["Ga", 0.5054, 0.0019, 0.5982], ["Ga", 0.6636, 0.3457, 0.608], ["Ga", 0.845, 0.6739, 0.6067], ["Ga", 0.831, 0.1673, 0.6104], ["N", 0.1608, 0.6654, 0.5956], ["N", 0.3311, 0.9884, 0.5933], ["N", 0.1644, 0.1707, 0.5926], ["N", 0.336, 0.5111, 0.5945], ["N", 0.5065, 0.8353, 0.5923], ["N", 0.489, 0.3264, 0.5936], ["N", 0.6712, 0.664, 0.5934], ["N", 0.8247, 0.9995, 0.5942], ["N", 0.6685, 0.176, 0.5949], ["N", 0.8363, 0.5019, 0.5935], ["N", 0.0094, 0.8468, 0.5943], ["N", 0.0016, 0.3298, 0.5955], ["Ga", 0.1651, 0.6666, 0.5527], ["Ga", 0.3304, 0.9976, 0.5505], ["Ga", 0.1654, 0.1675, 0.551], ["Ga", 0.3331, 0.501, 0.552], ["Ga", 0.5009, 0.8308, 0.5501], ["Ga", 0.4988, 0.3327, 0.5514], ["Ga", 0.6677, 0.6664, 0.5514], ["Ga", 0.832, 0.9999, 0.552], ["Ga", 0.6703, 0.1708, 0.5511], ["Ga", 0.8346, 0.5008, 0.5516], ["Ga", 0.0021, 0.8358, 0.5521], ["Ga", 0.0008, 0.333, 0.5527], ["N", 0.0, 0.5, 0.5378], ["N", 0.1667, 0.8333, 0.5378], ["N", 0.0, 0.0, 0.5378], ["N", 0.1667, 0.3333, 0.5378], ["N", 0.3333, 0.6667, 0.5378], ["N", 0.3333, 0.1667, 0.5378], ["N", 0.5, 0.5, 0.5378], ["N", 0.6667, 0.8333, 0.5378], ["N", 0.5, 0.0, 0.5378], ["N", 0.6667, 0.3333, 0.5378], ["N", 0.8333, 0.6667, 0.5378], ["N", 0.8333, 0.1667, 0.5378], ["Ga", 0.0, 0.5, 0.4954], ["Ga", 0.1667, 0.8333, 0.4954], ["Ga", 0.0, 0.0, 0.4954], ["Ga", 0.1667, 0.3333, 0.4954], ["Ga", 0.3333, 0.6667, 0.4954], ["Ga", 0.3333, 0.1667, 0.4954], ["Ga", 0.5, 0.5, 0.4954], ["Ga", 0.6667, 0.8333, 0.4954], ["Ga", 0.5, 0.0, 0.4954], ["Ga", 0.6667, 0.3333, 0.4954], ["Ga", 0.8333, 0.6667, 0.4954], ["Ga", 0.8333, 0.1667, 0.4954], ["N", 0.1667, 0.6667, 0.4815], ["N", 0.3333, 1.0, 0.4815], ["N", 0.1667, 0.1667, 0.4815], ["N", 0.3333, 0.5, 0.4815], ["N", 0.5, 0.8333, 0.4815], ["N", 0.5, 0.3333, 0.4815], ["N", 0.6667, 0.6667, 0.4815], ["N", 0.8333, 1.0, 0.4815], ["N", 0.6667, 0.1667, 0.4815], ["N", 0.8333, 0.5, 0.4815], ["N", 0.0, 0.8333, 0.4815], ["N", 1.0, 0.3333, 0.4815], ["Ga", 0.1667, 0.6667, 0.4391], ["Ga", 0.3333, 1.0, 0.4391], ["Ga", 0.1667, 0.1667, 0.4391], ["Ga", 0.3333, 0.5, 0.4391], ["Ga", 0.5, 0.8333, 0.4391], ["Ga", 0.5, 0.3333, 0.4391], ["Ga", 0.6667, 0.6667, 0.4391], ["Ga", 0.8333, 1.0, 0.4391], ["Ga", 0.6667, 0.1667, 0.4391], ["Ga", 0.8333, 0.5, 0.4391], ["Ga", 0.0, 0.8333, 0.4391], ["Ga", 1.0, 0.3333, 0.4391], ["N", 0.0, 0.5, 0.4252], ["N", 0.1667, 0.8333, 0.4252], ["N", 0.0, 0.0, 0.4252], ["N", 0.1667, 0.3333, 0.4252], ["N", 0.3333, 0.6667, 0.4252], ["N", 0.3333, 0.1667, 0.4252], ["N", 0.5, 0.5, 0.4252], ["N", 0.6667, 0.8333, 0.4252], ["N", 0.5, 0.0, 0.4252], ["N", 0.6667, 0.3333, 0.4252], ["N", 0.8333, 0.6667, 0.4252], ["N", 0.8333, 0.1667, 0.4252], ["Ga", 0.0, 0.5, 0.3828], ["Ga", 0.1667, 0.8333, 0.3828], ["Ga", 0.0, 0.0, 0.3828], ["Ga", 0.1667, 0.3333, 0.3828], ["Ga", 0.3333, 0.6667, 0.3828], ["Ga", 0.3333, 0.1667, 0.3828], ["Ga", 0.5, 0.5, 0.3828], ["Ga", 0.6667, 0.8333, 0.3828], ["Ga", 0.5, 0.0, 0.3828], ["Ga", 0.6667, 0.3333, 0.3828], ["Ga", 0.8333, 0.6667, 0.3828], ["Ga", 0.8333, 0.1667, 0.3828], ["N", 0.1667, 0.6667, 0.369], ["N", 0.3333, 1.0, 0.369], ["N", 0.1667, 0.1667, 0.369], ["N", 0.3333, 0.5, 0.369], ["N", 0.5, 0.8333, 0.369], ["N", 0.5, 0.3333, 0.369], ["N", 0.6667, 0.6667, 0.369], ["N", 0.8333, 1.0, 0.369], ["N", 0.6667, 0.1667, 0.369], ["N", 0.8333, 0.5, 0.369], ["N", 0.0, 0.8333, 0.369], ["N", 1.0, 0.3333, 0.369], ["H", 0.3333, 1.0, 0.3469], ["H", 0.1667, 0.1667, 0.3469], ["H", 0.3333, 0.5, 0.3469], ["H", 0.5, 0.8333, 0.3469], ["H", 0.6667, 0.6667, 0.3469], ["H", 0.6667, 0.1667, 0.3469], ["H", 0.8333, 0.5, 0.3469], ["H", 0.0, 0.8333, 0.3469], ["H", 1.0, 0.3333, 0.3469], ["Ga", 0.9973, 0.4894, 0.9997], ["Ga", 0.1665, 0.8312, 0.9987], ["Ga", 0.999, 0.9976, 0.0079], ["Ga", 0.1791, 0.3353, 0.9997], ["Ga", 0.3293, 0.6678, 0.9978], ["Ga", 0.3305, 0.1534, 0.0029], ["Ga", 0.5028, 0.5077, 0.001], ["Ga", 0.6747, 0.8283, 0.9997], ["Ga", 0.5074, 0.9957, 0.9999], ["Ga", 0.6571, 0.3316, 0.0001], ["Ga", 0.8382, 0.6607, 0.9987], ["Ga", 0.8377, 0.1682, 0.9992], ["N", 0.1606, 0.6621, 0.0133], ["N", 0.3374, 0.9896, 0.0149], ["N", 0.1672, 0.1643, 0.0149], ["N", 0.3349, 0.505, 0.0141], ["N", 0.5045, 0.8272, 0.0129], ["N", 0.4921, 0.3321, 0.0143], ["N", 0.6746, 0.6647, 0.0147], ["N", 0.8335, 0.0013, 0.0146], ["N", 0.6697, 0.1682, 0.0131], ["N", 0.8312, 0.4916, 0.0138], ["N", 0.0012, 0.8315, 0.0141], ["N", 0.0071, 0.3283, 0.0137], ["Ga", 0.1662, 0.6658, 0.0556], ["Ga", 0.3339, 0.9975, 0.0566], ["Ga", 0.1681, 0.1685, 0.0575], ["Ga", 0.3336, 0.5015, 0.0562], ["Ga", 0.5, 0.8318, 0.0555], ["Ga", 0.4997, 0.334, 0.0565], ["Ga", 0.668, 0.6666, 0.0564], ["Ga", 0.8314, 0.0003, 0.0572], ["Ga", 0.6669, 0.1671, 0.0558], ["Ga", 0.8332, 0.4988, 0.056], ["Ga", 0.0002, 0.8308, 0.0569], ["Ga", 0.001, 0.3329, 0.056], ["N", 0.0, 0.5, 0.0701], ["N", 0.1667, 0.8333, 0.0701], ["N", 0.0, 0.0, 0.0701], ["N", 0.1667, 0.3333, 0.0701], ["N", 0.3333, 0.6667, 0.0701], ["N", 0.3333, 0.1667, 0.0701], ["N", 0.5, 0.5, 0.0701], ["N", 0.6667, 0.8333, 0.0701], ["N", 0.5, 0.0, 0.0701], ["N", 0.6667, 0.3333, 0.0701], ["N", 0.8333, 0.6667, 0.0701], ["N", 0.8333, 0.1667, 0.0701], ["Ga", 0.0, 0.5, 0.1125], ["Ga", 0.1667, 0.8333, 0.1125], ["Ga", 0.0, 0.0, 0.1125], ["Ga", 0.1667, 0.3333, 0.1125], ["Ga", 0.3333, 0.6667, 0.1125], ["Ga", 0.3333, 0.1667, 0.1125], ["Ga", 0.5, 0.5, 0.1125], ["Ga", 0.6667, 0.8333, 0.1125], ["Ga", 0.5, 0.0, 0.1125], ["Ga", 0.6667, 0.3333, 0.1125], ["Ga", 0.8333, 0.6667, 0.1125], ["Ga", 0.8333, 0.1667, 0.1125], ["N", 0.1667, 0.6667, 0.1264], ["N", 0.3333, 1.0, 0.1264], ["N", 0.1667, 0.1667, 0.1264], ["N", 0.3333, 0.5, 0.1264], ["N", 0.5, 0.8333, 0.1264], ["N", 0.5, 0.3333, 0.1264], ["N", 0.6667, 0.6667, 0.1264], ["N", 0.8333, 1.0, 0.1264], ["N", 0.6667, 0.1667, 0.1264], ["N", 0.8333, 0.5, 0.1264], ["N", 0.0, 0.8333, 0.1264], ["N", 1.0, 0.3333, 0.1264], ["Ga", 0.1667, 0.6667, 0.1688], ["Ga", 0.3333, 1.0, 0.1688], ["Ga", 0.1667, 0.1667, 0.1688], ["Ga", 0.3333, 0.5, 0.1688], ["Ga", 0.5, 0.8333, 0.1688], ["Ga", 0.5, 0.3333, 0.1688], ["Ga", 0.6667, 0.6667, 0.1688], ["Ga", 0.8333, 1.0, 0.1688], ["Ga", 0.6667, 0.1667, 0.1688], ["Ga", 0.8333, 0.5, 0.1688], ["Ga", 0.0, 0.8333, 0.1688], ["Ga", 1.0, 0.3333, 0.1688], ["N", 0.0, 0.5, 0.1827], ["N", 0.1667, 0.8333, 0.1827], ["N", 0.0, 0.0, 0.1827], ["N", 0.1667, 0.3333, 0.1827], ["N", 0.3333, 0.6667, 0.1827], ["N", 0.3333, 0.1667, 0.1827], ["N", 0.5, 0.5, 0.1827], ["N", 0.6667, 0.8333, 0.1827], ["N", 0.5, 0.0, 0.1827], ["N", 0.6667, 0.3333, 0.1827], ["N", 0.8333, 0.6667, 0.1827], ["N", 0.8333, 0.1667, 0.1827], ["Ga", 0.0, 0.5, 0.2251], ["Ga", 0.1667, 0.8333, 0.2251], ["Ga", 0.0, 0.0, 0.2251], ["Ga", 0.1667, 0.3333, 0.2251], ["Ga", 0.3333, 0.6667, 0.2251], ["Ga", 0.3333, 0.1667, 0.2251], ["Ga", 0.5, 0.5, 0.2251], ["Ga", 0.6667, 0.8333, 0.2251], ["Ga", 0.5, 0.0, 0.2251], ["Ga", 0.6667, 0.3333, 0.2251], ["Ga", 0.8333, 0.6667, 0.2251], ["Ga", 0.8333, 0.1667, 0.2251], ["N", 0.1667, 0.6667, 0.239], ["N", 0.3333, 1.0, 0.239], ["N", 0.1667, 0.1667, 0.239], ["N", 0.3333, 0.5, 0.239], ["N", 0.5, 0.8333, 0.239], ["N", 0.5, 0.3333, 0.239], ["N", 0.6667, 0.6667, 0.239], ["N", 0.8333, 1.0, 0.239], ["N", 0.6667, 0.1667, 0.239], ["N", 0.8333, 0.5, 0.239], ["N", 0.0, 0.8333, 0.239], ["N", 1.0, 0.3333, 0.239], ["H", 0.3333, 1.0, 0.2611], ["H", 0.1667, 0.1667, 0.2611], ["H", 0.3333, 0.5, 0.2611], ["H", 0.5, 0.8333, 0.2611], ["H", 0.6667, 0.6667, 0.2611], ["H", 0.6667, 0.1667, 0.2611], ["H", 0.8333, 0.5, 0.2611], ["H", 0.0, 0.8333, 0.2611], ["H", 1.0, 0.3333, 0.2611], ["O", 0.668, 0.3584, 0.8592], ["O", 0.2878, 0.0813, 0.7621], ["Y", 0.0634, 0.9395, 0.6702], ["O", 0.4335, 0.2765, 0.8123], ["Y", 0.7797, 0.1664, 0.735], ["O", 0.7523, 0.9904, 0.851], ["O", 0.5286, 0.9901, 0.96], ["O", 0.6691, 0.5778, 0.7564], ["O", 0.8161, 0.5356, 0.6968], ["O", 0.5703, 0.7682, 0.9105], ["O", 0.8873, 0.5053, 0.9085], ["Y", 0.7556, 0.012, 0.8013], ["O", 0.6931, 0.1444, 0.9074], ["O", 0.446, 0.0501, 0.8488], ["Y", 0.5028, 0.8595, 0.736], ["Y", 0.6873, 0.1664, 0.8602], ["O", 0.1475, 0.4703, 0.8066], ["Y", 0.2353, 0.8429, 0.8529], ["O", 0.8917, 0.708, 0.6451], ["Y", 0.3847, 0.9383, 0.6703], ["O", 0.6496, 0.7899, 0.6479], ["O", 0.3494, 0.1422, 0.9089], ["Y", 0.3489, 0.6788, 0.802], ["O", 0.6615, 0.2837, 0.7271], ["O", 0.2777, 0.8496, 0.8004], ["O", 0.2642, 0.0821, 0.6419], ["Y", 0.0352, 0.6038, 0.6848], ["O", 0.8525, 0.8299, 0.6939], ["O", 0.9813, 0.4602, 0.6491], ["Y", 0.4171, 0.3133, 0.9425], ["O", 0.8068, 0.4912, 0.7938], ["La", 0.5905, 0.7541, 0.8574], ["Y", 0.8401, 0.5771, 0.8677], ["Y", 0.9091, 0.3841, 0.8098], ["O", 0.0026, 0.885, 0.7512], ["O", 0.6146, 0.3267, 0.9605], ["Y", 0.1119, 0.1122, 0.7394], ["Y", 0.1175, 0.4704, 0.7426], ["O", 0.8458, 0.1669, 0.9587], ["Y", 0.1448, 0.4856, 0.8598], ["O", 0.2182, 0.1028, 0.7009], ["Y", 0.0727, 0.9367, 0.9056], ["O", 0.4451, 0.4169, 0.704], ["O", 0.6899, 0.6271, 0.8425], ["Y", 0.447, 0.5186, 0.7447], ["O", 0.8579, 0.6465, 0.9601], ["O", 0.3353, 0.6534, 0.7531], ["O", 0.8073, 0.1669, 0.6507], ["La", 0.4204, 0.2695, 0.8661], ["O", 0.4978, 0.4994, 0.6463], ["O", 0.9835, 0.4459, 0.9602], ["O", 0.0395, 0.6148, 0.8487], ["Y", 0.6177, 0.4957, 0.8051], ["Y", 0.7132, 0.6686, 0.9336], ["Y", 0.0476, 0.2832, 0.9333], ["O", 0.6123, 0.0027, 0.6979], ["O", 0.0468, 0.6291, 0.737], ["Y", 0.6845, 0.9742, 0.9337], ["O", 0.5106, 0.5365, 0.9613], ["O", 0.1585, 0.8316, 0.959], ["O", 0.9303, 0.2979, 0.8538], ["Y", 0.3832, 0.5836, 0.9278], ["O", 0.5715, 0.8138, 0.8077], ["O", 0.011, 0.1021, 0.9088], ["Y", 0.7101, 0.6157, 0.6703], ["O", 0.3684, 0.7532, 0.6456], ["Y", 0.7851, 0.7951, 0.7389], ["O", 0.2159, 0.3481, 0.6486], ["Y", 0.4387, 0.1328, 0.7271], ["O", 0.6987, 0.1699, 0.8106], ["O", 0.5658, 0.7126, 0.7147], ["O", 0.4297, 0.5183, 0.7938], ["Y", 0.0858, 0.6359, 0.933], ["La", 0.3981, 0.5985, 0.6742], ["Y", 0.1724, 0.8418, 0.7578], ["O", 0.2064, 0.8247, 0.9022], ["O", 0.223, 0.3367, 0.9598], ["Y", 0.3802, 0.2782, 0.6675], ["O", 0.3225, 0.8918, 0.7156], ["Y", 0.3527, 0.9798, 0.9363], ["O", 0.1612, 0.8121, 0.6546], ["Y", 0.2345, 0.3184, 0.8027], ["O", 0.999, 0.1291, 0.804], ["O", 0.4789, 0.4591, 0.9052], ["Y", 0.4564, 0.0885, 0.8009], ["Y", 0.7233, 0.3022, 0.6785], ["O", 0.1663, 0.4855, 0.9086], ["O", 0.3398, 0.6922, 0.8512], ["O", 0.3091, 0.115, 0.9647], ["Y", 0.7709, 0.9666, 0.6758], ["O", 0.127, 0.9745, 0.8613], ["O", 0.5345, 0.0461, 0.7588], ["Y", 0.0265, 0.296, 0.6737], ["O", 0.3019, 0.6718, 0.9585], ["O", 0.2169, 0.336, 0.7527], ["La", 0.0003, 0.1104, 0.8552], ["O", 0.947, 0.1264, 0.7091], ["O", 0.2245, 0.3225, 0.8511], ["Y", 0.814, 0.4844, 0.7454], ["O", 0.9735, 0.0409, 0.6467], ["O", 0.7358, 0.9551, 0.7536], ["O", 0.9105, 0.3382, 0.7636], ["O", 0.8645, 0.7592, 0.8978], ["O", 0.1814, 0.5137, 0.6958], ["O", 0.6585, 0.3931, 0.6458], ["Y", 0.7762, 0.3285, 0.9355], ["O", 0.7324, 0.8415, 0.9617], ["O", 0.4896, 0.1597, 0.6793], ["O", 0.9143, 0.3546, 0.7053]]}, "structure_after_r2scan": {"lattice_angstrom": [[9.567, 5.524, 0.0], [-9.567, 5.524, 0.0], [0.0, 0.0, 46.153]], "sites_fractional": [["Ga", 0.9953, 0.4959, 0.6095], ["Ga", 0.1589, 0.8295, 0.6122], ["Ga", 0.9944, 0.0114, 0.6078], ["Ga", 0.1738, 0.3402, 0.6089], ["Ga", 0.3346, 0.6845, 0.6079], ["Ga", 0.3196, 0.1521, 0.6056], ["Ga", 0.4978, 0.5015, 0.6072], ["Ga", 0.6644, 0.827, 0.6086], ["Ga", 0.504, 0.0017, 0.5986], ["Ga", 0.6636, 0.3479, 0.6081], ["Ga", 0.8424, 0.6745, 0.6073], ["Ga", 0.8296, 0.169, 0.6103], ["N", 0.1599, 0.667, 0.5952], ["N", 0.3298, 0.9893, 0.5934], ["N", 0.164, 0.1717, 0.593], ["N", 0.3346, 0.5131, 0.5946], ["N", 0.5058, 0.8362, 0.5919], ["N", 0.4877, 0.3276, 0.5939], ["N", 0.669, 0.6646, 0.5936], ["N", 0.8234, 0.0009, 0.5941], ["N", 0.6669, 0.1768, 0.5949], ["N", 0.8363, 0.5045, 0.5934], ["N", 0.0071, 0.8473, 0.5943], ["N", 0.9999, 0.3311, 0.5953], ["Ga", 0.1649, 0.6667, 0.5527], ["Ga", 0.3302, 0.9977, 0.5507], ["Ga", 0.1654, 0.1676, 0.5514], ["Ga", 0.3331, 0.5015, 0.5522], ["Ga", 0.501, 0.8311, 0.5502], ["Ga", 0.4984, 0.3329, 0.5518], ["Ga", 0.6675, 0.6664, 0.5518], ["Ga", 0.8317, 0.0, 0.5521], ["Ga", 0.67, 0.1709, 0.5513], ["Ga", 0.8347, 0.5013, 0.5518], ["Ga", 0.0018, 0.8358, 0.5523], ["Ga", 0.0005, 0.3332, 0.5527], ["N", 0.0, 0.5, 0.5378], ["N", 0.1667, 0.8333, 0.5378], ["N", 0.0, 0.0, 0.5378], ["N", 0.1667, 0.3333, 0.5378], ["N", 0.3333, 0.6667, 0.5378], ["N", 0.3333, 0.1667, 0.5378], ["N", 0.5, 0.5, 0.5378], ["N", 0.6667, 0.8333, 0.5378], ["N", 0.5, 0.0, 0.5378], ["N", 0.6667, 0.3333, 0.5378], ["N", 0.8333, 0.6667, 0.5378], ["N", 0.8333, 0.1667, 0.5378], ["Ga", 0.0, 0.5, 0.4954], ["Ga", 0.1667, 0.8333, 0.4954], ["Ga", 0.0, 0.0, 0.4954], ["Ga", 0.1667, 0.3333, 0.4954], ["Ga", 0.3333, 0.6667, 0.4954], ["Ga", 0.3333, 0.1667, 0.4954], ["Ga", 0.5, 0.5, 0.4954], ["Ga", 0.6667, 0.8333, 0.4954], ["Ga", 0.5, 0.0, 0.4954], ["Ga", 0.6667, 0.3333, 0.4954], ["Ga", 0.8333, 0.6667, 0.4954], ["Ga", 0.8333, 0.1667, 0.4954], ["N", 0.1667, 0.6667, 0.4815], ["N", 0.3333, 1.0, 0.4815], ["N", 0.1667, 0.1667, 0.4815], ["N", 0.3333, 0.5, 0.4815], ["N", 0.5, 0.8333, 0.4815], ["N", 0.5, 0.3333, 0.4815], ["N", 0.6667, 0.6667, 0.4815], ["N", 0.8333, 1.0, 0.4815], ["N", 0.6667, 0.1667, 0.4815], ["N", 0.8333, 0.5, 0.4815], ["N", 0.0, 0.8333, 0.4815], ["N", 1.0, 0.3333, 0.4815], ["Ga", 0.1667, 0.6667, 0.4391], ["Ga", 0.3333, 1.0, 0.4391], ["Ga", 0.1667, 0.1667, 0.4391], ["Ga", 0.3333, 0.5, 0.4391], ["Ga", 0.5, 0.8333, 0.4391], ["Ga", 0.5, 0.3333, 0.4391], ["Ga", 0.6667, 0.6667, 0.4391], ["Ga", 0.8333, 1.0, 0.4391], ["Ga", 0.6667, 0.1667, 0.4391], ["Ga", 0.8333, 0.5, 0.4391], ["Ga", 0.0, 0.8333, 0.4391], ["Ga", 1.0, 0.3333, 0.4391], ["N", 0.0, 0.5, 0.4252], ["N", 0.1667, 0.8333, 0.4252], ["N", 0.0, 0.0, 0.4252], ["N", 0.1667, 0.3333, 0.4252], ["N", 0.3333, 0.6667, 0.4252], ["N", 0.3333, 0.1667, 0.4252], ["N", 0.5, 0.5, 0.4252], ["N", 0.6667, 0.8333, 0.4252], ["N", 0.5, 0.0, 0.4252], ["N", 0.6667, 0.3333, 0.4252], ["N", 0.8333, 0.6667, 0.4252], ["N", 0.8333, 0.1667, 0.4252], ["Ga", 0.0, 0.5, 0.3828], ["Ga", 0.1667, 0.8333, 0.3828], ["Ga", 0.0, 0.0, 0.3828], ["Ga", 0.1667, 0.3333, 0.3828], ["Ga", 0.3333, 0.6667, 0.3828], ["Ga", 0.3333, 0.1667, 0.3828], ["Ga", 0.5, 0.5, 0.3828], ["Ga", 0.6667, 0.8333, 0.3828], ["Ga", 0.5, 0.0, 0.3828], ["Ga", 0.6667, 0.3333, 0.3828], ["Ga", 0.8333, 0.6667, 0.3828], ["Ga", 0.8333, 0.1667, 0.3828], ["N", 0.1667, 0.6667, 0.369], ["N", 0.3333, 1.0, 0.369], ["N", 0.1667, 0.1667, 0.369], ["N", 0.3333, 0.5, 0.369], ["N", 0.5, 0.8333, 0.369], ["N", 0.5, 0.3333, 0.369], ["N", 0.6667, 0.6667, 0.369], ["N", 0.8333, 1.0, 0.369], ["N", 0.6667, 0.1667, 0.369], ["N", 0.8333, 0.5, 0.369], ["N", 0.0, 0.8333, 0.369], ["N", 1.0, 0.3333, 0.369], ["H", 0.3333, 1.0, 0.3469], ["H", 0.1667, 0.1667, 0.3469], ["H", 0.3333, 0.5, 0.3469], ["H", 0.5, 0.8333, 0.3469], ["H", 0.6667, 0.6667, 0.3469], ["H", 0.6667, 0.1667, 0.3469], ["H", 0.8333, 0.5, 0.3469], ["H", 0.0, 0.8333, 0.3469], ["H", 1.0, 0.3333, 0.3469], ["Ga", 0.9966, 0.4915, 0.9992], ["Ga", 0.1665, 0.8319, 0.9991], ["Ga", 0.9983, 0.9985, 0.0073], ["Ga", 0.1773, 0.3359, 0.9997], ["Ga", 0.3281, 0.6681, 0.9978], ["Ga", 0.3303, 0.1547, 0.0032], ["Ga", 0.5023, 0.5099, 0.0003], ["Ga", 0.674, 0.8311, 0.9995], ["Ga", 0.5053, 0.9961, 0.9995], ["Ga", 0.6552, 0.3329, 0.9998], ["Ga", 0.8379, 0.6623, 0.9988], ["Ga", 0.8355, 0.1698, 0.9989], ["N", 0.16, 0.6624, 0.0135], ["N", 0.337, 0.9907, 0.0151], ["N", 0.1666, 0.1652, 0.0149], ["N", 0.3344, 0.5053, 0.014], ["N", 0.5036, 0.8284, 0.0129], ["N", 0.4917, 0.3343, 0.0143], ["N", 0.6739, 0.6668, 0.0143], ["N", 0.8334, 0.0035, 0.0145], ["N", 0.6677, 0.1691, 0.0129], ["N", 0.8303, 0.4926, 0.0137], ["N", 0.001, 0.8328, 0.0143], ["N", 0.0058, 0.3299, 0.0134], ["Ga", 0.1659, 0.6657, 0.0555], ["Ga", 0.334, 0.9976, 0.0566], ["Ga", 0.1677, 0.1685, 0.0573], ["Ga", 0.3337, 0.5016, 0.0559], ["Ga", 0.4998, 0.832, 0.0553], ["Ga", 0.4997, 0.3346, 0.0564], ["Ga", 0.6678, 0.6667, 0.0561], ["Ga", 0.8314, 0.0007, 0.057], ["Ga", 0.6666, 0.1672, 0.0555], ["Ga", 0.8331, 0.4988, 0.0557], ["Ga", 0.0001, 0.8312, 0.0568], ["Ga", 0.0009, 0.3332, 0.0557], ["N", 0.0, 0.5, 0.0701], ["N", 0.1667, 0.8333, 0.0701], ["N", 0.0, 0.0, 0.0701], ["N", 0.1667, 0.3333, 0.0701], ["N", 0.3333, 0.6667, 0.0701], ["N", 0.3333, 0.1667, 0.0701], ["N", 0.5, 0.5, 0.0701], ["N", 0.6667, 0.8333, 0.0701], ["N", 0.5, 0.0, 0.0701], ["N", 0.6667, 0.3333, 0.0701], ["N", 0.8333, 0.6667, 0.0701], ["N", 0.8333, 0.1667, 0.0701], ["Ga", 0.0, 0.5, 0.1125], ["Ga", 0.1667, 0.8333, 0.1125], ["Ga", 0.0, 0.0, 0.1125], ["Ga", 0.1667, 0.3333, 0.1125], ["Ga", 0.3333, 0.6667, 0.1125], ["Ga", 0.3333, 0.1667, 0.1125], ["Ga", 0.5, 0.5, 0.1125], ["Ga", 0.6667, 0.8333, 0.1125], ["Ga", 0.5, 0.0, 0.1125], ["Ga", 0.6667, 0.3333, 0.1125], ["Ga", 0.8333, 0.6667, 0.1125], ["Ga", 0.8333, 0.1667, 0.1125], ["N", 0.1667, 0.6667, 0.1264], ["N", 0.3333, 1.0, 0.1264], ["N", 0.1667, 0.1667, 0.1264], ["N", 0.3333, 0.5, 0.1264], ["N", 0.5, 0.8333, 0.1264], ["N", 0.5, 0.3333, 0.1264], ["N", 0.6667, 0.6667, 0.1264], ["N", 0.8333, 1.0, 0.1264], ["N", 0.6667, 0.1667, 0.1264], ["N", 0.8333, 0.5, 0.1264], ["N", 0.0, 0.8333, 0.1264], ["N", 1.0, 0.3333, 0.1264], ["Ga", 0.1667, 0.6667, 0.1688], ["Ga", 0.3333, 1.0, 0.1688], ["Ga", 0.1667, 0.1667, 0.1688], ["Ga", 0.3333, 0.5, 0.1688], ["Ga", 0.5, 0.8333, 0.1688], ["Ga", 0.5, 0.3333, 0.1688], ["Ga", 0.6667, 0.6667, 0.1688], ["Ga", 0.8333, 1.0, 0.1688], ["Ga", 0.6667, 0.1667, 0.1688], ["Ga", 0.8333, 0.5, 0.1688], ["Ga", 0.0, 0.8333, 0.1688], ["Ga", 1.0, 0.3333, 0.1688], ["N", 0.0, 0.5, 0.1827], ["N", 0.1667, 0.8333, 0.1827], ["N", 0.0, 0.0, 0.1827], ["N", 0.1667, 0.3333, 0.1827], ["N", 0.3333, 0.6667, 0.1827], ["N", 0.3333, 0.1667, 0.1827], ["N", 0.5, 0.5, 0.1827], ["N", 0.6667, 0.8333, 0.1827], ["N", 0.5, 0.0, 0.1827], ["N", 0.6667, 0.3333, 0.1827], ["N", 0.8333, 0.6667, 0.1827], ["N", 0.8333, 0.1667, 0.1827], ["Ga", 0.0, 0.5, 0.2251], ["Ga", 0.1667, 0.8333, 0.2251], ["Ga", 0.0, 0.0, 0.2251], ["Ga", 0.1667, 0.3333, 0.2251], ["Ga", 0.3333, 0.6667, 0.2251], ["Ga", 0.3333, 0.1667, 0.2251], ["Ga", 0.5, 0.5, 0.2251], ["Ga", 0.6667, 0.8333, 0.2251], ["Ga", 0.5, 0.0, 0.2251], ["Ga", 0.6667, 0.3333, 0.2251], ["Ga", 0.8333, 0.6667, 0.2251], ["Ga", 0.8333, 0.1667, 0.2251], ["N", 0.1667, 0.6667, 0.239], ["N", 0.3333, 1.0, 0.239], ["N", 0.1667, 0.1667, 0.239], ["N", 0.3333, 0.5, 0.239], ["N", 0.5, 0.8333, 0.239], ["N", 0.5, 0.3333, 0.239], ["N", 0.6667, 0.6667, 0.239], ["N", 0.8333, 1.0, 0.239], ["N", 0.6667, 0.1667, 0.239], ["N", 0.8333, 0.5, 0.239], ["N", 0.0, 0.8333, 0.239], ["N", 1.0, 0.3333, 0.239], ["H", 0.3333, 1.0, 0.2611], ["H", 0.1667, 0.1667, 0.2611], ["H", 0.3333, 0.5, 0.2611], ["H", 0.5, 0.8333, 0.2611], ["H", 0.6667, 0.6667, 0.2611], ["H", 0.6667, 0.1667, 0.2611], ["H", 0.8333, 0.5, 0.2611], ["H", 0.0, 0.8333, 0.2611], ["H", 1.0, 0.3333, 0.2611], ["O", 0.6484, 0.3646, 0.861], ["O", 0.2781, 0.09, 0.7616], ["Y", 0.0499, 0.9366, 0.6709], ["O", 0.4166, 0.2845, 0.8122], ["Y", 0.7748, 0.1757, 0.735], ["O", 0.7363, 0.0012, 0.8509], ["O", 0.522, 0.9884, 0.9597], ["O", 0.6573, 0.5873, 0.7565], ["O", 0.8069, 0.5405, 0.6971], ["O", 0.5671, 0.7712, 0.9105], ["O", 0.8734, 0.5083, 0.9084], ["Y", 0.738, 0.0225, 0.8012], ["O", 0.6728, 0.1443, 0.9075], ["O", 0.4308, 0.0578, 0.8487], ["Y", 0.4937, 0.8703, 0.735], ["Y", 0.67, 0.1755, 0.8604], ["O", 0.1348, 0.4816, 0.8059], ["Y", 0.2217, 0.85, 0.8524], ["O", 0.883, 0.7157, 0.6455], ["Y", 0.3701, 0.951, 0.669], ["O", 0.6444, 0.796, 0.6479], ["O", 0.3223, 0.138, 0.9094], ["Y", 0.3363, 0.6889, 0.8018], ["O", 0.6544, 0.2914, 0.7278], ["O", 0.2642, 0.8588, 0.8004], ["O", 0.2661, 0.0811, 0.6426], ["Y", 0.0258, 0.6064, 0.6852], ["O", 0.8426, 0.8346, 0.6942], ["O", 0.9841, 0.4679, 0.6488], ["Y", 0.4073, 0.3143, 0.9424], ["O", 0.7921, 0.499, 0.7945], ["La", 0.5774, 0.7641, 0.8571], ["Y", 0.8262, 0.5831, 0.868], ["Y", 0.8962, 0.3919, 0.8099], ["O", 0.9935, 0.8952, 0.7508], ["O", 0.6097, 0.3305, 0.9604], ["Y", 0.1042, 0.1218, 0.7391], ["Y", 0.1083, 0.4811, 0.7432], ["O", 0.8394, 0.1718, 0.9584], ["Y", 0.1318, 0.4954, 0.8599], ["O", 0.2051, 0.1073, 0.7002], ["Y", 0.0715, 0.9545, 0.9044], ["O", 0.4282, 0.4215, 0.7048], ["O", 0.6749, 0.6335, 0.8431], ["Y", 0.4357, 0.5294, 0.745], ["O", 0.8568, 0.6528, 0.9601], ["O", 0.3262, 0.6659, 0.753], ["O", 0.8056, 0.1726, 0.6504], ["La", 0.395, 0.2681, 0.866], ["O", 0.4908, 0.5011, 0.6468], ["O", 0.9781, 0.4507, 0.9597], ["O", 0.0268, 0.624, 0.8489], ["Y", 0.6026, 0.5027, 0.8057], ["Y", 0.7139, 0.6785, 0.9339], ["Y", 0.0427, 0.293, 0.9334], ["O", 0.6141, 0.0229, 0.6983], ["O", 0.0373, 0.6393, 0.7367], ["Y", 0.682, 0.9801, 0.9328], ["O", 0.5083, 0.5388, 0.9606], ["O", 0.1596, 0.8323, 0.9597], ["O", 0.9148, 0.309, 0.8541], ["Y", 0.3763, 0.5858, 0.9267], ["O", 0.5582, 0.8227, 0.8079], ["O", 0.9922, 0.1076, 0.9088], ["Y", 0.7026, 0.6208, 0.6707], ["O", 0.3675, 0.7668, 0.6449], ["Y", 0.7751, 0.8042, 0.7394], ["O", 0.2079, 0.351, 0.6486], ["Y", 0.4324, 0.1415, 0.7275], ["O", 0.6827, 0.1811, 0.8107], ["O", 0.5562, 0.7221, 0.7142], ["O", 0.4163, 0.5283, 0.7939], ["Y", 0.0728, 0.6414, 0.9321], ["La", 0.3921, 0.6071, 0.6741], ["Y", 0.1626, 0.8516, 0.7576], ["O", 0.1952, 0.8321, 0.9018], ["O", 0.2152, 0.3346, 0.9598], ["Y", 0.3627, 0.2809, 0.6688], ["O", 0.3149, 0.9032, 0.7145], ["Y", 0.3462, 0.9822, 0.9359], ["O", 0.1496, 0.8111, 0.6542], ["Y", 0.2202, 0.3291, 0.8026], ["O", 0.9801, 0.1428, 0.804], ["O", 0.4468, 0.4481, 0.9042], ["Y", 0.4419, 0.0976, 0.801], ["Y", 0.7134, 0.3051, 0.6792], ["O", 0.1562, 0.494, 0.9085], ["O", 0.3268, 0.702, 0.8511], ["O", 0.3098, 0.1178, 0.9651], ["Y", 0.7643, 0.9742, 0.676], ["O", 0.1228, 0.9947, 0.8605], ["O", 0.5206, 0.05, 0.7593], ["Y", 0.0214, 0.3049, 0.6741], ["O", 0.2973, 0.6672, 0.9589], ["O", 0.2049, 0.3449, 0.7528], ["La", 0.9838, 0.1219, 0.8548], ["O", 0.9385, 0.1339, 0.709], ["O", 0.2056, 0.3319, 0.8507], ["Y", 0.8035, 0.4932, 0.746], ["O", 0.97, 0.0422, 0.6465], ["O", 0.7243, 0.9628, 0.7535], ["O", 0.8998, 0.3512, 0.7635], ["O", 0.864, 0.7665, 0.8983], ["O", 0.1768, 0.5223, 0.6963], ["O", 0.6636, 0.4024, 0.6452], ["Y", 0.768, 0.33, 0.9352], ["O", 0.7328, 0.8496, 0.9615], ["O", 0.4816, 0.1716, 0.68], ["O", 0.9092, 0.3655, 0.7052]]}, "definitions": "The barrier for holes is the channel's valence edge less the insulator's, and that for electrons is the insulator's conduction edge less the channel's. By our own rule, the glass's valence edge passes over one filled level for every 20 anions, which in oxides usually puts it 0.2 to 0.7 eV under the highest, and with nitrogen can put it further. Its conduction edge passes over up to as many empty levels that are spread over fewer than ten atoms.", "run_times": ["r²SCAN and HSE06 on the channel's crystal (4 atoms): 11 s on 16 vCPUs (Intel Xeon).", "melt, quench and vibrations of the glass with PET-MAD, 6 runs (100 atoms): 885 to 1,551 s each on 4 vCPUs (AMD EPYC, Intel Xeon).", "r²SCAN relaxation of the glass in the DFT code, 6 runs (100 atoms): 104 to 495 s each on 16 vCPUs (AMD EPYC, Intel Xeon).", "levels of the glass in the DFT code, once with HSE06 and twice with dielectric-dependent PBE0, 6 runs (100 atoms): 211 to 516 s each on 16 vCPUs (AMD EPYC, Intel Xeon).", "melt and quench of the insulator on the channel with PET-MAD, 10 runs (277 atoms): 616 to 2,309 s each on 16 vCPUs (AMD EPYC, Intel Xeon).", "r²SCAN relaxation of the stack in the DFT code, 10 runs (367 atoms): 325 to 949 s each on 16 vCPUs (AMD EPYC, Intel Xeon)."]}